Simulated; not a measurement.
{"formula": "C8H5KO4", "space_group": "Pca2_1", "property": "spin–orbit splittings at the band edges", "method": {"name": "r²SCAN with spin–orbit coupling", "program": "dft", "known_error": "In our tests on 11 semiconductors with no atom heavier than tellurium, r²SCAN's split-off energies were typically 5% under the measured ones (in Carrier and Wei, arXiv:cond-mat/0403409), while its gaps are usually too narrow, and its spin splittings have had only one test against measurement (Sakano et al., arXiv:1205.3005)."}, "notes": ["The bands, and so the gap, were made self-consistent with spin–orbit coupling, with no atom moved.", "Coordinates of k are in the reciprocal axes of the conventional cell.", "The remaining notes are on the crystal's structure and ground state.", "The gap in r²SCAN+rVV10 is typically 20 to 30% too narrow, by our tests."], "structure": {"cell": {"a": 9.493, "b": 13.056, "c": 6.332}, "sites": [["K", "4a", 0.095, 0.0368, 0.0106], ["H", "4a", 0.0496, 0.5325, 0.1375], ["H", "4a", 0.1194, 0.7829, 0.2048], ["H", "4a", 0.1501, 0.5888, 0.5888], ["H", "4a", 0.2602, 0.4763, 0.3397], ["H", "4a", 0.2697, 0.3029, 0.492], ["C", "4a", 0.0534, 0.4565, 0.2065], ["C", "4a", 0.063, 0.2611, 0.387], ["C", "4a", 0.056, 0.7076, 0.7733], ["C", "4a", 0.059, 0.6104, 0.6815], ["C", "4a", 0.0712, 0.1589, 0.4957], ["C", "4a", 0.1711, 0.4252, 0.3204], ["C", "4a", 0.1767, 0.3276, 0.4071], ["C", "4a", 0.177, 0.7788, 0.7469], ["O", "4a", -0.0016, 0.8527, 0.1657], ["O", "4a", 0.1481, 0.0917, 0.4165], ["O", "4a", 0.1621, 0.8723, 0.7435], ["O", "4a", 0.2013, 0.7317, 0.2284]], "relaxed_in": "r²SCAN+rVV10", "starting_structure": "a measured one from the Crystallography Open Database"}, "values": {"r²SCAN_gap_without_the_coupling_eV": 3.74, "r²SCAN_gap_with_the_coupling_eV": 3.74, "valence_top_at": "Γ", "conduction_bottom_at": "near k = (0.38, 0.5, 0)", "valence_spin_splitting_meV": 0, "valence_spin_splitting_coefficient_α_eV_Å": "under 0.05", "conduction_spin_splitting_meV": 0}, "ground_state": {"method": "r²SCAN+rVV10", "program": "dft", "energy_above_hull_meV_per_atom": 163, "magnetic_order": "none"}, "notes_on_the_results": {"notes": ["Without the coupling, neither edge is a threefold level that lies clear of the other bands, so no split-off energy is given.", "Spins at the valence edge: the band's two branches lie within 1 meV of each other. Near Γ they have no splitting that is linear in k, or one with a coefficient under 0.05 eV Å.", "Spins at the conduction edge: the band's two branches lie within 1 meV of each other. The edge lies 0.083 Å⁻¹ from the zone-boundary point k = (0.5, 0.5, 0), where time reversal makes them meet, and 15 meV lower than the band there. That is more than the splitting, so the edge has been moved by something else, and no linear coefficient describes it."]}, "run_times": {"this_property": ["r²SCAN single point (72 atoms, 12 k-points): 32 s on 4 vCPUs (AMD EPYC).", "r²SCAN single point (72 atoms, 48 k-points): 22 s on 16 vCPUs (AMD EPYC).", "r²SCAN single point with band energies, 3 runs (72 atoms, 12 k-points): from 29 s (bands at 15 k-points) to 45 s (bands at 37 k-points) on 16 vCPUs (AMD EPYC), summing to 1.9 min.", "r²SCAN+SOC single point with band energies (72 atoms, 12 k-points, with a search for the band edges over many further k-points): 3.8 min on 16 vCPUs (AMD EPYC).", "Together these used 99 vCPU-minutes."]}}